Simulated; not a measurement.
{"formula": "NdSmBr3", "space_group": "C2/m", "property": "refractive index and optical absorption", "method": {"name": "r²SCAN+rVV10 by independent particles, moved to HSE06's gap, without excitons, local fields, phonons or spin–orbit coupling", "program": "our DFT code", "known_error": "We have no test with 4f electrons held in the core, and in our tests on 54 other crystals with direct gaps over 1.2 eV, it missed the refractive index measured below the gap by 3% on average."}, "notes": ["The 4f electrons of Nd and Sm are held in the core, so every transition from or to them is missing, and the real crystal can absorb light below these onsets.", "The onsets share the error of HSE06's gap. In our tests on six semiconductors with 4f electrons in the core, HSE06's gap was narrower than the measured one, mostly an edge of absorption, by 0.35 eV on average and by up to 0.6.", "Coordinates of k are in the reciprocal axes of the conventional cell.", "The remaining notes are on the crystal's structure and ground state.", "Nd and Sm are calculated as trivalent, with their 4f electrons held in the core, so those moments and levels are left out. Their PAW files are pslibrary's, regenerated with an added f projector that was set by agreement with VASP."], "caution": "The crystal's structure or ground state is in some doubt; see the notes after the results.", "structure": {"cell": {"a": 16.201, "b": 4.039, "c": 10.862, "beta": 118.04}, "sites": [["Nd", "4i", 0.1375, 0, 0.2912], ["Sm", "4i", 0.4135, 0, 0.0507], ["Br", "4i", 0.0509, 0, 0.7325], ["Br", "4i", 0.2306, 0, 0.1174], ["Br", "4i", 0.3458, 0, 0.4872]], "relaxed_in": "r²SCAN+rVV10", "starting_structure": "a calculated one from the Alexandria database"}, "values": {"refractive_index_at_long_wavelengths": 2.84, "electronic_permittivity": 8.07, "refractive_index_at_589_nm": 2.86, "refractive_index_at_589_nm_by_polarisation": {"at 57° from a": 2.39, "at 29° from c": 2.37, "along b": 3.78}, "birefringence_at_long_wavelengths": 0.254, "birefringence_at_589_nm": 1.405, "abbe_number": null, "onset_of_direct_absorption_at_1_per_μm_eV": 1.13, "onset_above_band_gap_eV": 0.13, "onset_of_direct_absorption_at_10_per_μm_eV": 1.32, "direct_absorption_at_589_nm_per_μm": 20, "efficiency_of_an_ideal_solar_cell_0.5_μm_thick_by_direct_absorption_percent": 27.8}, "ground_state": {"method": "r²SCAN+rVV10", "program": "our DFT code", "energy_above_hull_meV_per_atom": 0, "magnetic_order_without_4f_moments": "none"}, "notes_on_the_results": {"notes": ["Every transition is moved up by 0.39 eV, which makes the least direct gap 1.13 eV, as in HSE06. The band gap in HSE06 is 1.00 eV, and without phonons nothing is absorbed between the two.", "The transition across r²SCAN+rVV10's least direct gap, at a point near k = (0, 0.37, 0), is weak: its Kane energy 2|p|²/m is 0.02 eV, as a mean over polarisations. The first transition at that point whose mean Kane energy is 1 eV or more lies 2.68 eV higher.", "Some polarisation reaches 1 per μm at 1.13 eV, and at 1.25 eV all of them do, a spread of 0.12 eV. The first polarisation lies along b and the last nearly perpendicular to the ab plane, 90° apart.", "Up to 8 eV, the mean ε₂, smoothed by 0.1 eV, has peaks of 8.4 at 1.7 eV, 6.8 at 2.2 eV, 4.5 at 2.9 eV and 3.4 at 4.7 eV.", "Light of 589 nm lies above the direct gap, so the index there is the real part of a complex one, which we haven't tested and which can change fast with the wavelength. The mean index doesn't rise from 656 nm to 486, where it is 2.32 and 1.86, so it has no Abbe number.", "Sunlight (AM1.5G) offers 48.4 mA/cm² above the band gap of 1.00 eV, of which a film 500 nm thick on a mirror, with no reflection at its front, absorbs 42.9 by direct transitions. With only the radiative loss of a perfect absorber with that gap, a film's efficiency would be 27.8%.", "The remaining notes are on the crystal's structure and ground state.", "The crystal's strongest bonds, judged by their lengths, formed layers before its relaxation, and now form a three-dimensional network.", "Sm's empty 4f level may really lie below the conduction band, and narrow the gap. Sm is really divalent in salts such as its diiodide, but is held trivalent here. This crystal's salt-forming anions can't take three electrons from each Sm, so it may really hold Sm²⁺, with another gap, volume and energy, or lie above a mixture that does. Nd is really divalent in salts such as its diiodide, but is held trivalent here. This crystal's salt-forming anions can't take three electrons from each Nd, so it may really hold Nd²⁺, with another gap, volume and energy, or lie above a mixture that does."]}, "run_times": {"this_property": ["Our DFT code, HSE06 single point with band energies (10 atoms, 54 k-points, bands at 10 k-points): 3.2 min on 16 vCPUs (AMD EPYC).", "Our DFT code, r²SCAN+rVV10 single point with independent-particle optics (10 atoms, 108 k-points, 118 bands, k·p interpolation between the k-points): 2.7 min on 4 vCPUs (Intel Xeon).", "Our DFT code, r²SCAN+rVV10 single point with independent-particle optics (10 atoms, 108 k-points, 1 k-point for the optics, 37 empty bands): 90 s on 4 vCPUs (Intel Xeon).", "Together these used 69 vCPU-minutes."]}}